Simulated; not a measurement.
{"formula": "YMgAl4", "space_group": "Immm", "property": "relaxed structure and formation energy", "method": {"name": "r²SCAN", "program": "dft", "known_error": "On alloys and other crystals with few anions or none in our tests, it missed measured formation enthalpies by 0.05 eV per atom and volumes by 1.5% on average. Its competing phases and elements may have used any of our builds. Put on one zero, their energies agreed within 0.13 meV per atom in nine of ten, but about one magnetic run in fifty ended in another state."}, "notes": ["A learned potential took the relaxation's first steps, and DFT finished it. No distortion of lower symmetry was looked for, except any that an order of spins or orbitals brings, so the crystal may be unstable against one.", "The hull is built from a list of measured and predicted phases of these elements, in the same method. Most of those were relaxed by a learned potential and then loosely by DFT, which in a few left the potential's cell as it was.", "In our tests the cohesive energies of 22 transition metals missed by 0.4 eV per atom on average, and a compound carries its elements' errors in proportion.", "The states at the Fermi level are averaged over about 0.1 eV.", "The formation energy is relative to hcp Y (ferromagnetic in r²SCAN, unlike the real metal; the moments lower that metal by about 40 meV per Y atom), hcp Mg and fcc Al."], "structure": {"cell": {"a": 4.465, "b": 6.59, "c": 8.109}, "sites": [["Y", "2a", 0, 0, 0], ["Mg", "2d", 0.5, 0, 0.5], ["Al", "8l", 0, 0.2184, 0.3361]], "relaxed_in": "r²SCAN", "before_relaxation": {"source": "a calculated one from the Alexandria database", "space_group": "Immm", "cell": {"a": 4.476, "b": 6.585, "c": 8.157}, "sites": [["Y", "2a", 0, 0, 0], ["Mg", "2d", 0.5, 0, 0.5], ["Al", "8l", 0, 0.2213, 0.3358]]}}, "values": {"formation_energy_eV_per_atom": -0.28, "energy_above_hull_meV_per_atom": 37, "cohesive_energy_eV_per_atom": 3.65, "band_gap_eV": 0.0, "states_at_fermi_level_per_eV_per_atom": 0.35, "unenhanced_sommerfeld_coefficient_mJ_per_K2_per_mol_of_atoms": 0.82, "density_g_per_cm3": 3.08, "volume_Å3_per_atom": 19.88, "magnetic_order": "none", "dimensions_of_bonding": 3, "is_polar": false, "nearest_neighbours_Å": {"Al–Al": 2.66, "Mg–Al": 2.97, "Y–Al": 3.08}, "neighbours": {"Y": "12 Al (4 at 3.08 and 8 at 3.19 Å) and 2 Mg at 3.29 Å", "Mg": "12 Al (8 at 2.97 and 4 at 3.30 Å) and 2 Y at 3.29 Å", "Al": "4 Al (1 at 2.66, 2 at 2.67 and 1 at 2.88 Å), 3 Mg (2 at 2.97 and 1 at 3.30 Å) and 3 Y (1 at 3.08 and 2 at 3.19 Å)"}, "lowest_mixture_of_other_formulas": [{"formula": "YAl3", "space_group": "P6_3/mmc", "share_of_atoms": 0.667, "formation_energy_eV_per_atom": -0.468, "structure_is_from": "the Materials Project"}, {"formula": "Mg3Al2", "space_group": "P4_132", "share_of_atoms": 0.208, "formation_energy_eV_per_atom": -0.018, "structure_is_from": "OQMD"}, {"formula": "MgAl2", "space_group": "P6_3/mmc", "share_of_atoms": 0.125, "formation_energy_eV_per_atom": -0.012, "structure_is_from": "the Materials Project"}], "energy_above_that_mixture_meV_per_atom": 37}, "measured": ["Measured on Al4MgY (MgZn2 type, P63/mmc): density 3.48 g/cm³ (X-ray density, X-ray diffraction)."], "notes_on_the_results": {"notes": ["Another structure of this formula, one from the Materials Project in space group P-3m1, lies 9 meV per atom below the crystal. That structure has a formation energy of −0.288 eV per atom and 19.2 Å³ per atom, and is listed with 12 atoms in its primitive cell. On its own mesh of k-points, that structure's gap is zero in r²SCAN.", "No lower state came from starting with parallel or opposed spins."]}, "run_times": {"relaxation_and_ground_state": ["The learned potential PET-MAD, first guess at the structure, which DFT may not use (6 atoms): 13 s on 4 vCPUs (AMD EPYC).", "r²SCAN single point, 8 runs: from 7 s (6 atoms, 288 k-points, light settings) to 13 s (12 atoms, 144 k-points, spin-polarised, light settings) on 4 vCPUs, summing to 74 s.", "r²SCAN single point, 3 runs (12 atoms, spin-polarised, light settings): from 3 s (144 k-points) to 7 s (160 k-points) on 16 vCPUs (AMD EPYC), summing to 14 s.", "r²SCAN relaxation (6 atoms, 360 k-points, 5 steps): 15 s on 4 vCPUs (AMD EPYC).", "r²SCAN relaxation (6 atoms, 768 k-points, 5 steps): 7 s on 16 vCPUs (AMD EPYC).", "r²SCAN single point with band energies (6 atoms, 360 k-points, bands at 300 k-points): 7 s on 16 vCPUs (AMD EPYC).", "Together these used 14 vCPU-minutes."]}}